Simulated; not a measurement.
{"formula": "La4Mg", "space_group": "R-3m", "property": "optical response and colour of a metal", "method": {"name": "r²SCAN", "program": "dft", "known_error": "In our tests on 21 metals, its reflectance near 633 nm missed the measured one by 4 percentage points in the median, but by 19 to 28 in copper, TiN and AuAl₂, and in an earlier test by 38 in VN."}, "notes": ["The spectrum is that of independent particles, without local fields or spin–orbit coupling. The free electrons' damping isn't calculated, but taken as 0.1 eV. The transitions between bands are smeared by 0.1 eV, and their lifetimes, which would smooth peaks and dips, are left out.", "A reflectance is a flat surface's at normal incidence, and the colour is that of its mirror reflection in daylight. They and ε are means over polarisations. The film is free-standing and has that mean ε, and the sunlight is AM1.5G. The sphere is far smaller than the wavelength, and a value for a range is a mean over photon energy.", "r²SCAN misplaces the f levels of La, so the transitions from or to them are unreliable.", "The lowest plasmon is taken as the first energy at which ε₁ rises through zero with an ε₂ under 2, or under 5 if that zero is sharp. The strongest peak of energy loss can lie far higher. Over 8 eV ε₁ often grazes zero, so the plasmon can be many eV wide, and another zero could have counted. Its energy hasn't been tested against measurement."], "caution": "The crystal's structure or ground state is in some doubt; see the notes after the results.", "values": {"unscreened_plasma_energy_of_free_electrons_eV": 3.18, "least_unscreened_plasma_energy_over_polarisations_eV": 3.12, "polarisation_of_plasmon_and_onset": "none, as they are those of the mean ε", "lowest_plasmon_eV": 10.02, "interband_onset_eV": null, "reflectance_percent": {"450 nm": 70, "550 nm": 71, "633 nm": 72, "650 nm": 72}, "permittivity_at_633_nm": {"ε1": -17, "ε2": 23}, "interband_ε2": {"0.5 eV": 94, "0.75 eV": 64, "1 eV": 47, "1.25 eV": 38, "1.5 eV": 35, "2 eV": 21, "3 eV": 7.4, "5 eV": 3.0}, "plasmonic_quality_−ε1/ε2_at_633_nm": 0.74, "colour_CIELAB": {"L*": 88, "a*": 0, "b*": 1, "C*": 1}, "sunlight_absorbed_by_an_opaque_piece_percent": 30, "daylight_through_a_10_nm_film_percent": 21, "width_of_hyperbolic_range_eV": 0.0, "absorption_of_a_small_sphere_in_water_um2_per_um3": {"400 to 700 nm": 16, "700 to 1350 nm": 3.7}, "mean_interband_ε2_from_800_to_2500_nm": 52}, "structure": {"cell": {"a": 5.773, "c": 18.236}, "sites": [["La", "6c", 0, 0, 0.1832], ["La", "6c", 0, 0, 0.3945], ["Mg", "3a", 0, 0, 0]], "relaxed_in": "r²SCAN", "starting_structure": "a calculated one from the Alexandria database"}, "ground_state": {"method": "r²SCAN", "program": "dft", "energy_above_hull_meV_per_atom": 56, "magnetic_order": "none"}, "notes_on_the_results": {"notes": ["The free electrons' plasma energy is 3.18 eV (3.1 across c and 3.3 along c). With the transitions between bands, the lowest plasmon lies at 10.02 eV, where the mean ε₁ rises through zero and ε₂, with the free electrons' part, is 0.56.", "The mean ε₂ of the transitions between bands is already over 1 at 0.3 eV, the lowest energy that is looked at, so no onset is given. A clear window, in which it stays under 1 just above the plasmon, is looked for only where the plasmon lies under 5 eV.", "At 633 nm, depending on the polarisation, it reflects 71% across c and 75% along c, a contrast of 4 points.", "The absorption of a small sphere of it in water has no strong, clear peak between 0.5 and 5 eV, but rises to 165 μm² per μm³ by 5 eV. The sphere's plasmon needs ε₁ near −3.5 and a small ε₂.", "The remaining notes are on the crystal's structure and ground state.", "The crystal lies 56 meV per atom above another structure of this formula, one from the Materials Project in space group I4/mmm."]}, "run_times": {"this_property": ["r²SCAN single point with independent-particle optics (5 atoms, 432 k-points, 123 bands, k·p interpolation between the k-points): 1.8 min on 4 vCPUs (Intel Xeon)."]}}